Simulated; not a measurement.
{"formula": "C11H16Ag4I4N4", "space_group": "P2/c", "property": "orbital make-up of the electronic states", "method": {"name": "r²SCAN+rVV10, with Löwdin's projections of the states", "program": "our DFT code", "known_error": "In our tests on 61 crystals, our DFT code and VASP agreed within 0.05 eV on a centre and 1 point on a share nine times in ten, but another choice of orbitals often changes a share by 10 to 60% of itself, and typically moves a centre by 0.1 eV, or by 0.3 for an early metal's d and 0.7 for a metal's p."}, "notes": ["Our DFT code projects the states on free atoms' orbitals, made orthogonal by Löwdin's method, and our own script averages over energy, so counts and shares are approximate.", "A shell's centre is the mean energy of the middle 80% of its filled states, over all its element's atoms, and its marks are the means around their 10% and 90% points. Its count includes its share of the bonds, so a formally empty shell has one too.", "Energies are from the valence-band top, and states are counted down to −12 eV. A shell may have gaps between its marks, so its centre is a mean and needn't be a level. Weight in a distant band can pull a mark far out, and the centre too.", "The shares of the highest filled and the lowest empty state are means over any states that are degenerate with them. Those within 0.3 eV can differ, since a flatter band nearby can outweigh that state.", "These states are calculated without spin–orbit coupling, which would split I 5p.", "The remaining notes are on the crystal's structure and ground state.", "r²SCAN+rVV10 puts Cu's and Ag's filled d levels too high, so such a compound's gap is typically 0.6 to 1.1 eV too narrow, and can close.", "With spin–orbit coupling a gap in r²SCAN+rVV10 is usually too narrow, so it needn't be nearer the real one than the gap without."], "caution": "Some of these results are doubtful; see the notes after them.", "values": {"filled_shells": {"Ag 4d": {"electrons_per_atom": 9.9, "centre_eV": -2.87, "lower_mark_eV": -4.0, "upper_mark_eV": -1.0}, "C 2p": {"electrons_per_atom": 2.8, "centre_eV": -5.52, "lower_mark_eV": -9.3, "upper_mark_eV": -1.4}, "N 2p": {"electrons_per_atom": 3.4, "centre_eV": -5.17, "lower_mark_eV": -10.3, "upper_mark_eV": -1.4}, "H 1s": {"electrons_per_atom": 0.7, "centre_eV": -5.85, "lower_mark_eV": -9.5, "upper_mark_eV": -3.7}, "I 5p": {"electrons_per_atom": 5.5, "centre_eV": -1.96, "lower_mark_eV": -3.9, "upper_mark_eV": -0.4}}, "shares_within_0.3_eV_of_the_valence_band_top_percent": {"I 5p": 57, "Ag 4d": 22, "C 2p": 15, "N 2p": 3, "H 1s": 1, "the rest": 2}, "shares_within_0.3_eV_of_the_conduction_band_bottom_percent": {"I 5p": 27, "H 1s": 3, "C 2p": 2, "Ag 4d": 1, "N 2p": 1, "the rest": 66}, "shares_of_the_highest_filled_state_percent": {"I 5p": 76, "Ag 4d": 21, "C 2p": 2}, "shares_of_the_lowest_empty_state_percent": {"I 5p": 25, "H 1s": 4, "C 2p": 3, "Ag 4d": 1, "N 2p": 1, "the rest": 66}}, "structure": {"cell": {"a": 12.886, "b": 4.441, "c": 21.128, "beta": 119.49}, "sites": [["Ag", "4g", 0.3494, 0.0126, 0.1075], ["Ag", "4g", 0.3629, 0.4729, 0.7035], ["C", "2e", 0, 0.7615, 0.25], ["C", "4g", 0.087, 0.4347, 0.8129], ["C", "4g", 0.1031, 0.4313, 0.9634], ["C", "4g", 0.1795, 0.2562, 0.9427], ["C", "4g", 0.2558, 0.0693, 0.8771], ["C", "4g", 0.3155, 0.0438, 0.446], ["N", "4g", 0.1696, 0.2581, 0.8755], ["N", "4g", 0.2675, 0.0732, 0.9861], ["H", "4g", 0.0086, 0.3807, 0.9282], ["H", "4g", 0.049, 0.0942, 0.7319], ["H", "4g", 0.0394, 0.4144, 0.3306], ["H", "4g", 0.127, 0.3731, 0.0191], ["H", "4g", 0.1158, 0.3264, 0.4612], ["H", "4g", 0.139, 0.4256, 0.296], ["H", "4g", 0.2668, 0.0376, 0.8302], ["H", "4g", 0.3894, 0.1992, 0.4692], ["I", "4g", 0.1971, 0.0329, 0.1669], ["I", "4g", 0.4847, 0.4796, 0.8599]], "relaxed_in": "r²SCAN+rVV10", "starting_structure": "a measured one from the Crystallography Open Database"}, "ground_state": {"method": "r²SCAN+rVV10", "program": "our DFT code", "energy_above_hull_meV_per_atom": 174, "magnetic_order": "none"}, "notes_on_the_results": {"notes": ["What a shell has below the lowest energy that is counted, as in the 2s bands of N, O and F, is left out, so its count can be short. That limit may run through a band here, so the marks and centres of N 2p may depend on it.", "The rest of the states lies in shells that aren't named, such as most elements' outer s, or in no orbital, as between the atoms. At the conduction-band bottom it is so large that the named shells are a poor description. Most metals' empty p shells aren't projected on, so their neighbours' counts and shares take in part of that weight.", "The remaining notes are on the crystal's structure and ground state.", "The ground state's band edges weren't searched for again with spin–orbit coupling, so its gap with that may be too wide."]}, "run_times": {"this_property": ["Our DFT code, r²SCAN+rVV10 single point with density of states (78 atoms, 54 k-points, 195-point k-mesh for the density of states): 4.3 min on 16 vCPUs (AMD EPYC)."]}}